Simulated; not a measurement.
{"formula": "HoCoO3", "space_group": "Pnma", "property": "relaxed structure and ground state", "method": {"name": "B3LYP", "program": "our DFT code", "in_general": "The crystal is relaxed with density functional theory in our DFT code, a plane-wave PAW code, using B3LYP, a hybrid functional that was fitted to molecules, with a fifth of exact exchange, with spin. DFT starts from a learned potential's guess (PET-MAD or PET-OMat) where that lies near the starting structure, and from the starting structure too where the guess goes far. A few collinear magnetic orders are tried wherever a moment survives, and the relaxation keeps the starting symmetry unless such an order lowers it. All this is at 0 K, for perfectly ordered crystals, without zero-point energy, spin–orbit coupling, a Hubbard U or long-range dispersion forces. Here r²SCAN relaxes each crystal first and searches its magnetic orders. B3LYP then relaxes it again on a coarser k-mesh, and its energy is corrected to the usual mesh by the change that r²SCAN shows between the two. In HSE06, where we tested it, that leaves an error of about 2 meV per atom in an insulator, and up to 20 in a metal. Where both functionals give a crystal no moments and a gap of over 0.15 eV, and r²SCAN shows that the coarser mesh displaces its structure, that is corrected in the same way.", "caveats": ["Holding 4f in the core can leave false steps in formation energy against La and Lu, which keep it in the valence. We haven't measured them in B3LYP. A frozen 4f shell overstates the lanthanides' contraction. In our r²SCAN tests against measured cells, insulators' volumes were typically 2% too large with Pr or Nd and 1 to 2% too small with Dy to Tm, against 0.5% too large with Y, La or Lu.", "The hcp Co that was compared keeps the crystal's symmetry. In our tests in HSE06, a state of its d orbitals with lower symmetry lay up to 0.11 eV per atom below that, though still above fcc Co.", "If this gap lies between the filled and the empty d levels of Co, a hybrid may overstate it, since in pyrite HSE06 sets such levels over 1 eV farther apart than GW does (Zhang and Jiang, 2021, Front. Chem. 9, 747972).", "Our PAW files hold the 4f electrons of Ho in the core, as those of a trivalent ion, so its 4f moments and levels are left out unless a method treats that shell by name."]}, "notes": ["Ho is calculated as trivalent, with its 4f electrons held in the core, so their moment and levels are left out. Its PAW file is pslibrary's, regenerated by Quantum ESPRESSO 7.5's atomic code with an added f projector that was set by agreement with VASP.", "Holding 4f in the core can leave false steps in formation energy against La and Lu, which keep it in the valence. We haven't measured them in B3LYP. A frozen 4f shell overstates the lanthanides' contraction. In our r²SCAN tests against measured cells, insulators' volumes were typically 2% too large with Pr or Nd and 1 to 2% too small with Dy to Tm, against 0.5% too large with Y, La or Lu.", "The hcp Co that was compared keeps the crystal's symmetry. In our tests in HSE06, a state of its d orbitals with lower symmetry lay up to 0.11 eV per atom below that, though still above fcc Co."], "structure": {"cell": {"a": 5.446, "b": 7.39, "c": 5.16}, "sites": [["Ho", "4c", 0.0704, 0.25, 0.4817], ["Co", "4a", 0, 0, 0], ["O", "4c", 0.4696, 0.25, 0.6012], ["O", "8d", 0.1992, 0.5511, 0.6942]], "relaxed_in": "B3LYP", "starting_structure": "a measured one from the Crystallography Open Database", "before_relaxation": {"space_group": "Pnma", "cell": {"a": 5.416, "b": 7.375, "c": 5.144}, "sites": [["Ho", "4c", 0.068, 0.25, 0.482], ["Co", "4a", 0, 0, 0], ["O", "4c", 0.4747, 0.25, 0.5957], ["O", "8d", 0.1999, 0.5485, 0.6952]]}}, "values": {"volume_Å3_per_atom": 10.38, "density_g_per_cm3": 8.7, "formation_energy_eV_per_atom": -2.661, "band_gap_eV": 3.32, "least_direct_gap_eV": 3.38, "magnetic_order_without_4f_moments": "none"}, "measured": ["Measured at an unlisted temperature: a = 5.416 Å, b = 7.375 Å and c = 5.144 Å (Alonso et al., Journal of Materials Chemistry 16, 1555, 2006; COD 7221402). The relaxed volume is 1.1% larger. In the measured cell, the relaxed fractional coordinates put every atom within 0.04 Å of its measured place."], "notes_on_the_results": {"notes": ["Relaxed HoCoO₃: space group Pnma, 20 atoms in the primitive cell, 10.38 Å³ per atom, 8.70 g/cm³", "Neighbours: Ho has 8 O at 2.22 to 2.58 Å [1 more O at 3.06 Å]. Co has 6 O (2 at 1.93, 2 at 1.95 and 2 at 1.96 Å) [CoO₆ octahedron]. O1 has 2 Co at 1.93 Å (147° apart) and 2 Ho at 2.22 and 2.26 Å. O2 has 2 Co at 1.95 and 1.96 Å (147° apart) and 3 Ho (1 at 2.27, 1 at 2.44 and 1 at 2.58 Å). The shortest Ho–Co distance is 2.98 Å, Ho–Ho 3.62 Å and Co–Co 3.69 Å.", "Formation energy: −2.661 eV per atom, from hcp Ho (space group P6_3/mmc, with weak antiferromagnetic 5d moments in B3LYP), ferromagnetic fcc Co (space group Fm-3m; B3LYP puts this form 191 meV per atom lower than hcp Co) and O₂ molecules.", "Magnetism: no moments. Ho's 4f moment is left out, since its 4f electrons are held in the core. No lower state with moments came from a search in r²SCAN, or from a start with high spins in B3LYP.", "r²SCAN had relaxed the crystal to 10.08 Å³ per atom.", "Band gap (B3LYP): 3.32 eV, indirect, from the zone-boundary point k = (0.5, 0, 0.5) to Γ. The least direct gap is 3.38 eV, at a point near k = (0, 0.33, 0). If this gap lies between the filled and the empty d levels of Co, a hybrid may overstate it, since in pyrite HSE06 sets such levels over 1 eV farther apart than GW does (Zhang and Jiang, 2021, Front. Chem. 9, 747972). On this structure r²SCAN's gap is 1.05 eV, and direct, at Γ. Here k is in the reciprocal axes of the conventional cell."]}, "run_times": {"this_calculation": ["Our DFT code, r²SCAN single point, 7 runs (20 atoms): from 5 s (36 k-points, light settings) to 41 s (54 k-points, spin-polarised) on 4 vCPUs (AMD EPYC), summing to 2.6 min.", "Our DFT code, r²SCAN single point, 6 runs (spin-polarised): from 13 s (20 atoms, 90 k-points, light settings) to 52 s (40 atoms, 48 k-points, light settings) on 16 vCPUs, summing to 2.5 min.", "Our DFT code, r²SCAN relaxation, 5 runs (20 atoms): from 12 s (200 k-points, 5 steps) to 86 s (200 k-points, spin-polarised, 5 steps) on 16 vCPUs (AMD EPYC), summing to 3.2 min.", "Our DFT code, B3LYP single point, 6 runs (20 atoms, 36 k-points): from 73 s to 9.4 min (spin-polarised) on 16 vCPUs, summing to 35 min.", "Our DFT code, PBEsol+U single point, 8 runs (20 atoms, 18 k-points, spin-polarised): 9 to 19 s each on 4 vCPUs (AMD EPYC), summing to 2.0 min.", "Our DFT code, PBEsol+U search for the lowest filling of the orbitals, 2 runs (20 atoms, 18 k-points, spin-polarised, light settings): 90 s to 3.2 min each on 4 vCPUs (AMD EPYC).", "Our DFT code, B3LYP relaxation (20 atoms, 36 k-points, 5 steps): 3.8 min on 16 vCPUs (AMD EPYC).", "Our DFT code, r²SCAN single point with band energies (20 atoms, 54 k-points, bands at 72 k-points): 7 s on 16 vCPUs (AMD EPYC).", "Our DFT code, r²SCAN single point with band energies (20 atoms, 54 k-points, bands at 15 k-points): 13 s on 4 vCPUs (AMD EPYC).", "Our DFT code, B3LYP single point with band energies (20 atoms, 90 k-points, bands at 3 k-points): 3.9 min on 16 vCPUs (AMD EPYC).", "Together these used 14 vCPU-hours."]}}